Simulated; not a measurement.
{"fragment": "H", "formula": "H", "covered_by": "(Cp)*, 3 in the cell, or 1.8 a nm²", "abbreviations": {"Cp": "cyclopentadienyl, C5H5"}, "face": "Ru(10-15)", "about": "Part of a network of reactions for the thermal atomic layer deposition of Ru on itself. The slab was cut from the crystal at rev-vdW-DF2's lattice (a = 2.711, c = 4.276 Å), and is 7.2 Å thick, with its lowest 50% of atoms held. It has narrow (0001) terraces, between steps of both close-packed sorts. In rev-vdW-DF2's tests of this slab with Cl, CO and an adatom, a finer k-mesh than the energies' moved an energy of adsorption by up to 0.01 eV (0.6%), a wider cell (where the site was the same) by 0.01 eV (0.6%), and more held layers by 0.13 eV (7.0%), where the percentages are of those energies' mean size.", "method": "Plane-wave PAW DFT in our DFT code. rev-vdW-DF2 made the structures and vibrations, from starts that learned potentials proposed, and r²SCAN+rVV10, optB88-vdW and RPBE are single points on those structures. optB88-vdW is close kin to rev-vdW-DF2, so their agreement shows little. RPBE has no dispersion, so it binds large fragments too weakly, to the slab and to each other. A star marks what is adsorbed. Energies are electronic, with no zero-point energy unless they say so. PET-MAD ran with D3 dispersion. The slab is Ru100, with its lowest 50 atoms held, in a cell of 1.69 nm² by 22.5 Å, with a dipole correction. Its k-mesh is 2×2 shifted for structures and 2×2 shifted for energies, which are extrapolated from a Gaussian smearing of 0.2 eV. Each energy had a search for lower electronic states. rev-vdW-DF2's also tested for a magnet, and the other methods have spin only where it found one. In a bond or a structure the slab's atoms are marked (s) and the layer's (l), and z is from the slab's highest atom under the layer alone. Atoms count as bonded within 1.22 times the sum of their covalent radii plus 0.1 Å, and hollows of different stacking aren't told apart. Wavenumbers are with the slab held still, so by the reduced mass the stretch of a bond to one of its atoms is too low, by up to about half where that atom is much the lighter. The layer is held still too, so the stretch of a heavy atom's bond to one of its light atoms can be several times too low. The layer's copies are spectators, and whatever the equation names is added to them. Every structure has that same count, which stay whole on the slab but are arranged anew, and its energy is taken against the layer alone, as its own search arranged it, which needn't be the lowest way. What is added can squeeze the spectators into the rest of a small cell, which can cost more than on a wide face at this coverage. Only a metal atom that is added, bare or in a complex, may bond to spectators, and not if one of its ligands is their like. Any other bond to one counts as another species, and so as another step. Whether such a layer would form, or last at a process's temperature, isn't tested here.", "the_layer_alone_in_rev-vdW-DF2": {"copies_by_their_bonds": {"C to 1 Ru (×4); C to 2 Ru": 2, "C to 1 Ru (×5)": 1}}, "known_errors": ["Against 9 binding energies of H, O and small molecules on Ru, Rh and Ir, derived from measurements, the mean absolute error was 0.33 eV (29% of the mean size) in rev-vdW-DF2, 0.49 (43%) in r²SCAN+rVV10, 0.33 (29%) in optB88-vdW and 0.29 (25%) in RPBE. In rev-vdW-DF2, all of them were too strong. RPBE's error is mostly that of NH₃ and two alkanes, which it binds too weakly or not at all. In rev-vdW-DF2, 7 differences between them of over 0.2 eV (0.61 on average) were 25% off, and 100% had the right sign. So rev-vdW-DF2 missed our pass mark (0.2 eV and 25%, with differences under 50% off and 85% right in sign). Trends between faces are barely tested. No measured case had a halogen, a precursor or a large ligand, or was on Mo or a compound.", "That check is of clean faces. Among spectators only two values were checked, water's binding among O on Ru and CO's barrier to burning among O on Rh (with 0.44 of a layer, against the measured 0.5), and the mean absolute error was 0.18 eV (20% of the mean size) in rev-vdW-DF2, 0.33 (37%) in r²SCAN+rVV10, 0.18 (21%) in optB88-vdW and 0.27 (30%) in RPBE. These are too few for a pass.", "A lower arrangement may exist. A fragment that is no step's reactant has seldom had such a start.", "Of 161 random states and tops on covered faces, a search twice as long from another seed found one lower by over 0.1 eV for 29 (18%), by 1.12 eV at most, and only a higher one for 25. It found one for 1 of the 2 that had none.", "In 14 random cases with no spin in the narrower cells, VASP's r²SCAN+rVV10 gave the saddles' heights over their two ends within 0.008 eV of this program's on average (1.0% of their mean size), and 0.04 eV at worst."], "search": "The learned potential PET-MAD relaxed 66 starts, and then 32 changes to the lowest. Some were set aside, as it bonded to a spectator (3 starts). Another learned potential relaxed the lowest again. DFT relaxed 4 of the proposed structures.", "reaction": "0.5 H2(g) → H*", "its_energy_eV": {"covered": {"rev-vdW-DF2": -0.64, "r²SCAN+rVV10": -0.76, "optB88-vdW": -0.58, "RPBE": -0.51, "range": "0.25 eV, 40% of their mean size (0.18 eV without RPBE)", "signs": "agree"}, "clean": {"rev-vdW-DF2": -0.64, "r²SCAN+rVV10": -0.76, "optB88-vdW": -0.61, "RPBE": -0.53}}, "rise_from_the_clean_face_eV": {"rev-vdW-DF2": 0.0, "r²SCAN+rVV10": 0.0, "optB88-vdW": 0.03, "RPBE": 0.02, "range": "0.03 eV, of values near zero (0.03 eV without RPBE)", "signs": "too near zero to tell"}, "in_rev-vdW-DF2": {"bonded": "H to 3 Ru", "bonded_on_the_clean_face": "H to 2 Ru", "bonds_to_the_slab_Å": {"H1–Ru(s)": [1.88, 1.88, 1.99]}, "bader_charge_e": -0.29, "work_function_eV": {"the_layer_alone": 3.99, "with_it": 4.0}, "wavenumbers_cm-1": "517 909 1127", "to_the_nearest_spectators_Å": ["H1–H(l) 3.67", "H1–H(l) 3.83", "H1–H(l) 4.03"], "structure_Å": "H1 0.00 0.00 0.84; Ru(s) 1.04 0.56 -0.77; Ru(s) -1.50 0.73 -0.02; Ru(s) -0.15 -1.68 -0.01; H(l) -1.68 2.85 2.44; H(l) -3.26 -1.89 1.54; H(l) 3.91 -0.42 1.75"}, "notes": ["Some of the clean face's values are from a cell of another width."], "run_times": ["a search for a fragment's layers with the learned potential PET-MAD (200 atoms): 5,025 s on 16 vCPUs (AMD EPYC).", "anneals by molecular dynamics, and relaxations with a learned potential, and not DFT (130 atoms): 131 s on one shared H100.", "relaxations with a learned potential, and not DFT, 2 runs (130 to 131 atoms): 1 to 2 s each on one shared H100.", "rev-vdW-DF2 relaxation of a slab in our DFT code, 8 runs (130 to 131 atoms): 755 to 1,435 s each on 16 vCPUs (AMD EPYC, Intel Xeon).", "rev-vdW-DF2 single point on a slab in our DFT code, with a search for lower electronic states, 5 runs (130 to 131 atoms): 76 to 981 s each on 16 vCPUs (AMD EPYC, Intel Xeon).", "a search for a fragment's poses with the learned potential PET-MAD (101 atoms): 103 s on 16 vCPUs (AMD EPYC).", "a search for a fragment's poses among spectators with the learned potential PET-MAD (131 atoms): 322 s on 16 vCPUs (AMD EPYC).", "r²SCAN+rVV10 single point on a slab in our DFT code, with a search for lower electronic states, 2 runs (130 to 131 atoms): 272 to 1,019 s each on 16 vCPUs (AMD EPYC, Intel Xeon).", "optB88-vdW single point on a slab in our DFT code, with a search for lower electronic states, 2 runs (130 to 131 atoms): 79 to 98 s each on 16 vCPUs (AMD EPYC).", "RPBE single point on a slab in our DFT code, with a search for lower electronic states, 2 runs (130 to 131 atoms): 48 to 100 s each on 16 vCPUs (AMD EPYC, Intel Xeon).", "rev-vdW-DF2 force constants of an adsorbate by finite differences in our DFT code (131 atoms): 190 s on 16 vCPUs (AMD EPYC)."]}